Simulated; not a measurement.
{"formula": "LaBN2", "space_group": "P-1", "property": "surface energy and band edges", "of": {"face": "(0 1 0)", "termination": "N, with N at 0.21 Å and La2B2N at 0.95 Å beneath it as cut"}, "method": {"name": "r²SCAN on a slab, with HSE06 for the band edges that are marked so", "program": "dft", "known_error": "In our tests on ten faces, ionisation energies were on average 0.4 eV off in HSE06 and 0.8 in r²SCAN, and up to 1.1 and 1.7 too low (MgO), and seven faces' affinities 0.3 and 0.4 eV off on average, and up to 0.9 and 1.2; the surface energy is untested."}, "notes": ["The band edges are the crystal's own, and leave out the face's states in the gap.", "The cut breaks 23.2 La–N (2.40 to 3.32 Å) bonds per nm², besides 15.5 La–B (3.00 to 3.94 Å) and 11.6 La–La (3.61 to 3.73 Å) contacts, for the two new faces together.", "The slab is bare and stoichiometric. A learned potential (PET-OMat) chose its cut and starting positions, from which r²SCAN relaxed it, with its middle held. A reconstruction may have been missed.", "The remaining notes are on the crystal's structure and ground state.", "The gap in r²SCAN is typically 20 to 30% too narrow, by our tests."], "structure": {"cell": {"a": 6.613, "b": 6.929, "c": 7.817, "alpha": 105.95, "beta": 90.6, "gamma": 115.89}, "sites": [["La", "2i", 0.0332, 0.2826, 0.0782], ["La", "2i", 0.0394, 0.2852, 0.5627], ["La", "2i", 0.4436, 0.1629, 0.7979], ["B", "2i", 0.2342, 0.0809, 0.2744], ["B", "2i", 0.3984, 0.7095, 0.8269], ["B", "2i", 0.3987, 0.7215, 0.5143], ["N", "2i", 0.0125, 0.0169, 0.7516], ["N", "2i", 0.2625, 0.5909, 0.3402], ["N", "2i", 0.2665, 0.5548, 0.9212], ["N", "2i", 0.2723, 0.7149, 0.6709], ["N", "2i", 0.3535, 0.1401, 0.4559], ["N", "2i", 0.356, 0.1314, 0.1218]], "relaxed_in": "r²SCAN", "starting_structure": "a measured one from the Crystallography Open Database", "slab": {"atoms": 72, "thickness_A": 17.8, "surface_cell": {"a": 6.61, "b": 7.82, "gamma": 89.4}}}, "values": {"surface_energy_J_per_m2": 1.44, "ionisation_energy_eV": 4.54, "electron_affinity_eV": 2.07, "ionisation_energy_hse06_eV": 5.09, "electron_affinity_hse06_eV": 1.84, "gap_at_face_eV": 1.85, "filled_surface_states_above_valence_top_eV": 0.5, "empty_surface_states_below_conduction_bottom_eV": 0.12, "tensile_surface_stress_averaged_over_directions_N_per_m": -1.3, "outer_atoms_move_out_from_slab_middle_A": {"N": -0.4}}, "ground_state": {"method": "r²SCAN", "program": "dft", "energy_above_hull_meV_per_atom": 0, "magnetic_order": "none"}, "notes_on_the_results": {"notes": ["Another cut of this face gives 1.43 J/m².", "The remaining notes are on the crystal's structure and ground state.", "An estimate puts this formula's other structure higher. It rests on a stored DFT result in the DFT code's r²SCAN+rVV10, shifted by a fit to the scale of the DFT code's r²SCAN. Only the shift depends on a structure that a learned potential relaxed."]}, "run_times": {"this_property": ["The learned potential PET-OMat, first guess at the structure, which DFT may not use (24 atoms): 19 s on 4 vCPUs (Intel Xeon).", "The learned potential PET-OMat, screening and relaxations of candidate slabs, 3 runs (at most 128 atoms): from 2.5 min (1 face) to 14 min (15 faces) on 16 vCPUs, summing to 20 min.", "r²SCAN relaxation in a fixed cell, 10 runs (9 k-points, cell with vacuum): from 23 s (48 atoms, 6 steps) to 53 s (72 atoms, 8 steps) on 16 vCPUs (AMD EPYC), summing to 5.2 min.", "r²SCAN single point, 17 runs: from 7 s (24 atoms, 45 k-points) to 26 s (72 atoms, 12 k-points, cell with vacuum) on 16 vCPUs (AMD EPYC), summing to 4.7 min.", "r²SCAN single point (48 atoms, 4 k-points, cell with vacuum): 24 s on 4 vCPUs (AMD EPYC).", "r²SCAN single point with band energies, 6 runs: from 9 s (24 atoms, 48 k-points, bands at 1 k-point) to 60 s (72 atoms, 12 k-points, bands at 20 k-points, cell with vacuum) on 16 vCPUs (AMD EPYC), summing to 4.4 min.", "r²SCAN single point with band energies (24 atoms, 24 k-points, bands at 1 k-point): 14 s on 4 vCPUs (AMD EPYC).", "HSE06 single point with band energies (24 atoms, 48 k-points, bands at 3 k-points): 45 s on 16 vCPUs (AMD EPYC).", "HSE06 single point, 5 runs (48 atoms, 4 k-points, cell with vacuum): 9.3 to 24 min each on 16 vCPUs (AMD EPYC), summing to 92 min.", "Together these used 34 vCPU-hours.", "These runs were for 5 cuts of its faces together."]}}